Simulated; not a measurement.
{"formula": "C13H11ClCuN3", "space_group": "Cmc2_1", "property": "point defect", "of": {"defect": "Se on Cl's site"}, "method": {"name": "r²SCAN+rVV10 supercell at one k-point, searched from several starting structures in PBEsol, corrected for its size, and set against HSE06's band edges", "program": "VASP 6.6.1, with our DFT code for the band edges and the permittivity, and pydefect 0.10.1 for the correction", "known_error": "Twenty-four acceptors' levels were 0.26 eV from measured ones on average, and mostly too deep; formation energies were 0.5 eV off for Schottky and Frenkel pairs, nearly all in halides, and a like calculation of neutral oxygen vacancies was 0.8 eV off."}, "notes": ["Charges from +1 to −1 were calculated, in a supercell of 116 atoms whose images lie 11.5 Å apart. There, at one mean-value k-point, away from Γ, VASP relaxed ten defect structures with PBEsol, and then, with r²SCAN+rVV10, the best at each charge that the defect held. A relaxation stops, often at its first step in the second functional, once it is predicted to gain under 4 meV more in the first or 8 meV in the second, and that gain is counted. One that runs out of steps may have up to 50 meV left. The size correction (after Kumagai and Oba) uses a static permittivity of 3.7 to 7.7 by axis.", "The remaining notes are on the crystal's structure and ground state.", "r²SCAN binds monovalent Cu in halides too weakly against divalent Cu and the metal, by 0.3 to 0.5 eV for each Cu atom in our tests against measurement. So it makes the real CuCl, CuBr and CuI unstable, and halides with less Cu too stable.", "r²SCAN+rVV10 puts Cu's and Ag's filled d levels too high, so such a compound's gap is typically 0.6 to 1.1 eV too narrow, and can close."], "caution": "Some of these results are doubtful; see the notes after them.", "structure": {"cell": {"a": 13.833, "b": 11.519, "c": 7.121}, "sites": [["Cu", "4a", 0, 0.1105, 0.0022], ["C", "4a", 0, 0.4906, 0.2332], ["C", "8b", 0.0852, 0.3202, 0.1176], ["C", "8b", 0.0874, 0.4351, 0.196], ["C", "8b", 0.1724, 0.263, 0.0785], ["C", "8b", 0.1789, 0.4867, 0.2321], ["C", "8b", 0.2371, 0.0699, 0.6915], ["C", "8b", 0.2392, 0.1837, 0.6115], ["N", "4a", 0, 0.2661, 0.0797], ["N", "8b", 0.1537, 0.2384, 0.5751], ["H", "4a", 0, 0.4219, 0.7903], ["H", "8b", 0.0964, 0.1861, 0.5489], ["H", "8b", 0.157, 0.3093, 0.4917], ["H", "8b", 0.1699, 0.1766, 0.0172], ["H", "8b", 0.1676, 0.0297, 0.7197], ["H", "8b", 0.1805, 0.4268, 0.7925], ["Cl", "4a", 0, 0.054, 0.3749]], "relaxed_in": "r²SCAN+rVV10", "starting_structure": "a measured one from the Crystallography Open Database"}, "values": {"host_band_gap_eV": 2.47, "stable_charges": [0, -1], "further_charges_may_be_stable": true, "transition_levels": [{"charges": "0/-1", "above_valence_band_eV": 1.76, "below_conduction_band_eV": 0.71}], "formation_energy_with_fermi_level_at_valence_band_top_eV": {"0": 0.01, "-1": 1.77}, "formation_energy_with_fermi_level_in_mid_gap_eV": 0.01, "growth_for_these_energies": {"chemical_potentials_from_elements_at_0_K_eV": {"Se": -0.46, "Cl": -2.46}, "in_equilibrium_with": ["the phases into which the crystal would decompose, in its place", "elemental C", "elemental Cu", "solid CH₄ from the Materials Project", "solid NH₃ from the Materials Project", "solid NH₄Cl from the Materials Project", "solid Cu₃Se₂ from the Materials Project"]}, "unpaired_electrons": {"0": 1, "-1": 0}, "capture_of_a_carrier": {"charge_before": -1, "captures": "hole", "zero_phonon_line_eV": 1.76, "relaxation_energy_eV": 0.23, "mean_phonon_energy_meV": 83, "huang_rhys_factor": null, "classical_barrier_to_nonradiative_capture_eV": 2.55, "emission_peak_if_radiative_eV": 1.53, "emission_width_at_300_K_eV": 0.34}}, "ground_state": {"method": "r²SCAN+rVV10", "program": "our DFT code", "energy_above_hull_meV_per_atom": 166, "magnetic_order": "none"}, "notes_on_the_results": {"notes": ["Aligned by the mean electrostatic potential, HSE06's valence-band top lies 0.72 eV below r²SCAN+rVV10's, and its conduction-band bottom 0.25 eV above r²SCAN+rVV10's, whose gap is 1.51 eV with the supercell's settings. Unless it is said below, a deep level stays put while those edges move, so its depth changes by that edge's shift.", "At a charge of −1, it has 2 Cu at 2.18 to 2.32 Å and 2 H at 2.28 Å, where Cl had 1 Cu at 2.10 Å and 2 H at 2.37 Å. At a charge of 0, with one unpaired electron and 73% of the atoms' spin on two Cu and one Se, it has 2 Cu at 2.18 to 2.33 Å and 2 H at 2.36 Å, where Cl had 1 Cu at 2.10 Å and 2 H at 2.37 Å.", "By these energies the crystal can't form from Cl₂, H₂ and N₂ at 1000 K and 1 bar (−1.20 eV for Cl, −0.71 eV for H and −1.03 eV for N), so, of the growths that its competing phases allow, the one that needs the least of those gases is taken, whether or not it is the best. These energies put the crystal 166 meV per atom above its competing phases of other formulas, so it is taken as level with them, which narrows the chemical potentials' range or fixes them.", "At a charge of −1 the defect can capture a hole from the valence-band top, which frees 1.76 eV. The atoms then move, by 2.4 amu^½ Å in mass-weighted distance, and give 0.23 eV to phonons, so the emission peaks at 1.53 eV. Of that relaxation, 0.10 eV is the correction for the cell's size, mostly for the ions' polarisation beyond it. The motion and its forces are only those within the cell. By the forces that set off that motion, the phonons' mean energy is 83 meV, and so the Huang–Rhys factor is 2.8. That makes the band 0.33 eV wide at half its height in the cold, and 0.34 eV at 300 K. The two states' parabolas cross 2.6 eV up, which is the classical barrier to capture without light. Any error in HSE06's gap passes into these energies. Stiff modes rule the phonons' mean energy, and far softer ones the atoms' motion, so that Huang–Rhys factor can't be trusted. The hole is taken from its band's edge, though by this method it first traps itself in this crystal, by 0.19 eV, which would lower the zero-phonon line by as much. In our tests in GaN, this method's emission peaks were 0.15 to 0.9 eV too low.", "A second hole may bond this Se to a neighbouring anion, and the search began from few such forms, if any. In our runs most acceptors of this kind with so deep a level also had a stable positive charge, so one may have been missed here, with its level.", "With the Fermi level at the valence-band top, the formation energy is 1.13 eV at a charge of +1. By these runs that charge is never stable, and in a larger cell the defect may not keep it.", "With the Fermi level less than 0.71 eV below the conduction-band bottom its energy is below zero, so it would form until it had pushed the Fermi level back. No growth is in equilibrium with so unstable a crystal. Its own atoms' chemical potentials are on average 0.17 eV higher than those that are used, and one element's may be many times that, which would shift the formation energies, but not the levels.", "Only the nearest neighbours are listed, so longer bonds may be left out. HSE06 often makes so wide a gap too narrow, by a few tenths of an eV or, in the widest, by over 2 eV, so levels may lie further from one edge or both than is given, and one just inside the true gap may be missed. The edges' error also passes into the formation energies of charged states, and of those with a shallow or localised carrier.", "The remaining notes are on the crystal's structure and ground state.", "Its volume ends 5% smaller than in the measured structure from which it began. The calculation leaves out thermal and zero-point expansion."]}, "run_times": {"this_property": ["Our DFT code, r²SCAN single point (58 atoms, 16 k-points): 22 s on 4 vCPUs (AMD EPYC).", "Our DFT code, r²SCAN single point (58 atoms, 64 k-points): 21 s on 16 vCPUs (AMD EPYC).", "Our DFT code, r²SCAN single point with band energies, 2 runs (58 atoms, 16 k-points): 21 s (bands at 23 k-points) and 37 s (bands at 47 k-points) on 16 vCPUs (AMD EPYC).", "Our DFT code, HSE06 single point with band energies (58 atoms, 36 k-points, bands at 3 k-points): 4.4 min on 32 vCPUs (Intel Xeon).", "Our DFT code, r²SCAN single point with band energies (58 atoms, 36 k-points, bands at 4 k-points): 17 s on 16 vCPUs (Intel Xeon).", "Our DFT code, r²SCAN DFPT Γ-point phonons, permittivity and Born charges with their ground state (58 atoms, 32 k-points, further k-points of its own for the field's response): 3.2 min on 16 vCPUs (Intel Xeon).", "pydefect, finite-size charge corrections, 11 runs: 2 to 3 s each on 4 vCPUs, summing to 28 s.", "Its runs, timed or not, include those on the perfect crystal, and any on an element, but not those behind its hull of competing phases."]}}